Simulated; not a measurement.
{"formula": "Sc4Cd3Al", "space_group": "P4/mmm", "property": "optical response and colour of a metal", "method": {"name": "r²SCAN", "program": "dft", "known_error": "In our tests on 21 metals, its reflectance near 633 nm missed the measured one by 4 percentage points in the median, but by 19 to 28 in copper, TiN and AuAl₂, and in an earlier test by 38 in VN."}, "notes": ["The spectrum is that of independent particles, without local fields or spin–orbit coupling. The free electrons' damping isn't calculated, but taken as 0.1 eV. The transitions between bands are smeared by 0.1 eV, and their lifetimes, which would smooth peaks and dips, are left out.", "A reflectance is a flat surface's at normal incidence, and the colour is that of its mirror reflection in daylight. They and ε are means over polarisations. The film is free-standing and has that mean ε, and the sunlight is AM1.5G. The sphere is far smaller than the wavelength, and a value for a range is a mean over photon energy.", "The lowest plasmon is taken as the first energy at which ε₁ rises through zero with an ε₂ under 2, or under 5 if that zero is sharp. The strongest peak of energy loss can lie far higher. Over 8 eV ε₁ often grazes zero, so the plasmon can be many eV wide, and another zero could have counted. Its energy hasn't been tested against measurement."], "values": {"unscreened_plasma_energy_of_free_electrons_eV": 3.41, "least_unscreened_plasma_energy_over_polarisations_eV": 2.75, "polarisation_of_plasmon_and_onset": "across c", "lowest_plasmon_eV": 12.62, "interband_onset_eV": null, "reflectance_percent": {"450 nm": 46, "550 nm": 51, "633 nm": 54, "650 nm": 55}, "permittivity_at_633_nm": {"ε1": -2.6, "ε2": 17}, "interband_ε2": {"0.5 eV": 26, "0.75 eV": 13, "1 eV": 19, "1.25 eV": 30, "1.5 eV": 26, "2 eV": 17, "3 eV": 9.9, "5 eV": 7.4}, "plasmonic_quality_−ε1/ε2_at_633_nm": 0.15, "colour_CIELAB": {"L*": 77, "a*": 1, "b*": 5, "C*": 5}, "sunlight_absorbed_by_an_opaque_piece_percent": 47, "daylight_through_a_10_nm_film_percent": 30, "width_of_hyperbolic_range_eV": 0.0, "absorption_of_a_small_sphere_in_water_um2_per_um3": {"400 to 700 nm": 20, "700 to 1350 nm": 5.0}, "mean_interband_ε2_from_800_to_2500_nm": 21}, "structure": {"cell": {"a": 3.474, "c": 14.047}, "sites": [["Sc", "2g", 0, 0, 0.1283], ["Sc", "2g", 0, 0, 0.3822], ["Cd", "1c", 0.5, 0.5, 0], ["Cd", "2h", 0.5, 0.5, 0.2562], ["Al", "1d", 0.5, 0.5, 0.5]], "relaxed_in": "r²SCAN", "starting_structure": "a calculated one from the Alexandria database"}, "ground_state": {"method": "r²SCAN", "program": "dft", "energy_above_hull_meV_per_atom": 4, "magnetic_order": "none"}, "notes_on_the_results": {"notes": ["The free electrons' plasma energy is 3.41 eV (3.7 across c and 2.7 along c). The plasmon is given for light polarised across c, where the crystal conducts best. That polarisation's ε₁ first rises through zero at 0.75 eV, but with an ε₂ of 14 that is too damped to count as a plasmon. The lowest zero that is sharp, or has little loss, is the plasmon at 12.62 eV.", "Up to 8 eV, the mean ε₂ of the transitions between bands has local peaks of 30 at 1.3 eV and 12 at 5.6 eV. For light polarised across c, the ε₂ of the transitions between bands is already over 1 at 0.3 eV, the lowest energy that is looked at, so no onset is given. A clear window, in which it stays under 1 just above the plasmon, is looked for only where the plasmon lies under 5 eV.", "Between 0.5 and 5 eV, a small sphere of it in water absorbs with its most prominent peak at 4.47 eV, where its cross-section for each volume is 52 μm² per μm³ and ε is 0.31 + 6.8i for the polarisation that absorbs most. The sphere's plasmon needs ε₁ near −3.5 and a small ε₂.", "From 4.02 eV to 4.42 eV, ε₁ is negative for one polarisation and positive for another, and that is the widest of several such stretches. But to count as hyperbolic it has to be larger in size than ε₂ in both, and no such range is 0.05 eV wide. Within that stretch it comes nearest at 4.32 eV, where ε is −0.38 + 7.7i across c and 1.3 + 8.3i along c."]}, "run_times": {"this_property": ["r²SCAN single point with independent-particle optics (8 atoms, 324 k-points, 162-point k-mesh for the optics, 125 bands, k·p interpolation between the k-points): 2.8 min on 4 vCPUs (Intel Xeon)."]}}